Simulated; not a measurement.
{"formula": "KSrNb2O6F", "space_group": "Immm", "property": "effective masses", "method": {"name": "r²SCAN without spin–orbit coupling or phonons, as the bare bands' conductivity masses, averaged over each edge's carriers at 300 K", "program": "The DFT code and BoltzTraP2 26.3.1", "known_error": "In our tests against HSE06 with spin–orbit coupling, r²SCAN's mean masses were 8% off for the electrons of 12 semiconductors and 13% off for the holes of nine, which were mostly too light."}, "notes": ["A carrier's mass is the harmonic mean over directions.", "The distance to the next band is the least at one k-point, among the states within 0.1 eV of the edge.", "Values are capped at 50 mₑ. A heavier mass is only rough, and the interpolation's noise can make it far too light.", "Coordinates of k are in the reciprocal axes of the conventional cell.", "The remaining notes are on the crystal's structure and ground state.", "The gap in r²SCAN is typically 20 to 30% too narrow, by our tests."], "values": {"electron_mass_mₑ": 0.58, "electron_masses_by_direction_mₑ": {"along b": 0.39, "along a": 0.39, "along c": "over 50"}, "electron_density_of_states_mass_mₑ": 1.6, "effective_density_of_conduction_states_at_300_K_per_cm3": 4.9e+19, "conduction_bottom_at": "Γ", "distance_to_the_next_conduction_band_eV": 0.02, "hole_mass_mₑ": 1.5, "hole_masses_by_direction_mₑ": {"along a": 0.98, "along b": 1.0, "along c": "over 50"}, "hole_density_of_states_mass_mₑ": 2.6, "effective_density_of_valence_states_at_300_K_per_cm3": 1.1e+20, "valence_top_at": "zone-boundary point k = (0.5, 0, 0.5)", "distance_to_the_next_valence_band_eV": 0.04}, "structure": {"cell": {"a": 3.861, "b": 7.682, "c": 22.413}, "sites": [["K", "4i", 0, 0, 0.2351], ["Sr", "2a", 0, 0, 0], ["Sr", "2d", 0.5, 0, 0.5], ["Nb", "8l", 0, 0.2529, 0.3929], ["O", "4i", 0, 0, 0.4091], ["O", "4j", 0.5, 0, 0.0794], ["O", "8l", 0, 0.248, 0.0847], ["O", "8l", 0, 0.2743, 0.3146], ["F", "4h", 0, 0.2321, 0.5]], "relaxed_in": "r²SCAN", "starting_structure": "a measured one from the Crystallography Open Database"}, "ground_state": {"method": "r²SCAN", "program": "dft", "energy_above_hull_meV_per_atom": 1, "magnetic_order": "none"}, "notes_on_the_results": {"notes": ["Electrons, whose edge lies at Γ: 0.39 mₑ along b, 0.39 along a and over 96000 along c, with a harmonic mean of 0.58. Their density-of-states mass, with all bands and valleys, is 1.55 mₑ. At the edge's own wavevector, the next band lies 0.03 eV higher. Among the states within 0.1 eV of the edge, that vertical distance falls to about 0.02 eV.", "Holes, whose edge lies at the zone-boundary point k = (0.5, 0, 0.5): 0.98 mₑ along a, 1.01 along b and over 100000 along c, with a harmonic mean of 1.49. Their density-of-states mass, with all bands and valleys, is 2.62 mₑ. At the edge's own wavevector, the next band lies 0.06 eV lower. Among the states within 0.1 eV of the edge, that vertical distance falls to about 0.04 eV."]}, "run_times": {"this_property": ["r²SCAN single point with band energies, 5 runs (22 atoms, 36 k-points): from 15 s (bands at 48 k-points) to 26 s (bands at 320 k-points) on 16 vCPUs (AMD EPYC), summing to 92 s.", "r²SCAN single point with band energies (22 atoms, 36 k-points, bands at 2 k-points): 16 s on 4 vCPUs (AMD EPYC).", "BoltzTraP2, band interpolation and Boltzmann transport (22 atoms, 4 bands, 357 irreducible k-points): 4 s on 4 vCPUs (AMD EPYC).", "Together these used 26 vCPU-minutes."]}}